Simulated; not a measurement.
{"formula": "SrPd5", "space_group": "P6/mmm", "property": "surface energy and work function", "of": {"face": "(1 0 -1 1)", "terminations": ["SrPd2, with Pd at 1.07 Å beneath it as cut", "Pd, with Pd at 0.53 Å and Pd at 1.07 Å beneath it as cut"]}, "method": {"name": "r²SCAN on a slab", "program": "dft", "known_error": "In our r²SCAN tests, work functions were 0.2 eV too low on average and up to 0.7 (37 faces of 16 crystals), and five elements' mean surface energies within 21% of measurement; compounds' are untested."}, "notes": ["The surface stress is rough: in our test on one face of a metal, it went from 0.8 to 1.9 N/m with the mesh and the thickness.", "The cut breaks 25.9 Pd–Pd (2.70 to 3.12 Å) and 25.9 Sr–Pd (3.12 to 3.48 Å) bonds per nm², for the two new faces together.", "The slab's two sides differ, so its energy and stress are their means, and any pair of numbers is in the order of the terminations.", "The slab is bare and stoichiometric. A learned potential (PET-OMat) chose its cut and starting positions, from which r²SCAN relaxed it, with its middle held. A reconstruction may have been missed, and no other thickness was tried."], "structure": {"cell": {"a": 5.405, "c": 4.399}, "sites": [["Sr", "1a", 0, 0, 0], ["Pd", "2c", "1/3", "2/3", 0], ["Pd", "3g", 0.5, 0, 0.5]], "relaxed_in": "r²SCAN", "starting_structure": "a measured one from the Crystallography Open Database", "slab": {"atoms": 30, "thickness_A": 16.0, "surface_cell": {"a": 5.41, "b": 6.97, "gamma": 67.2}}}, "values": {"mean_surface_energy_J_per_m2": 1.45, "work_function_eV": [3.71, 4.51], "mean_tensile_surface_stress_averaged_over_directions_N_per_m": 1.3, "outer_atoms_move_out_from_slab_middle_A": [{"Pd": -0.06, "Sr": -0.22}, {"Pd": -0.18}]}, "ground_state": {"method": "r²SCAN", "program": "dft", "energy_above_hull_meV_per_atom": 0, "magnetic_order": "none"}, "notes_on_the_results": {"notes": ["Another cut of this face gives 1.44 J/m², as the mean of its two sides.", "Another cut of this face gives 1.46 J/m²."]}, "run_times": {"this_property": ["The learned potential PET-OMat, first guess at the structure, which DFT may not use (6 atoms): 13 s on 4 vCPUs (AMD EPYC).", "The learned potential PET-OMat, screening and relaxations of candidate slabs, 3 runs (at most 112 atoms): from 35 s (1 face) to 2.5 min (12 faces) on 16 vCPUs, summing to 4.2 min.", "r²SCAN relaxation in a fixed cell, 5 runs (cell with vacuum, 4 steps): from 18 s (24 atoms, 49 k-points) to 2.8 min (60 atoms, 24 k-points) on 16 vCPUs (AMD EPYC), summing to 7.0 min.", "r²SCAN single point, 6 runs: from 19 s (24 atoms, 100 k-points, cell with vacuum) to 4.1 min (60 atoms, 48 k-points, cell with vacuum) on 16 vCPUs (AMD EPYC), summing to 9.3 min.", "r²SCAN single point, 3 runs (6 atoms): from 13 s (1,500 k-points) to 44 s (2,100 k-points) on 4 vCPUs (AMD EPYC), summing to 93 s.", "Together these used 5.6 vCPU-hours.", "These runs were for 5 cuts of its faces together."]}}